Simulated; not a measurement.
{"formula": "FeB4", "space_group": "Pnnm", "property": "core-level shift in X-ray photoemission", "of": {"line": "Fe 2p", "reference": "LaFePO, in space group 129"}, "method": {"name": "r²SCAN without spin–orbit coupling, with a core electron lifted to the Fermi level on one atom in a supercell of 80 atoms, and the valence electrons relaxed (ΔSCF). Our own script subtracts the reference crystal's result", "program": "VASP 6.6.1", "known_error": "Our only tests on magnets were ten lines of Fe, Co, Ni, NiO, Co₃Sn₂S₂, CuBi₂O₄ and VN (to which r²SCAN gives moments), of which divalent Cu's lay 1.5 eV below the measured one, and the others from 0.7 below to 0.4 above, while in ionic oxides without moments most lines were about 1 eV too high."}, "notes": ["The spins were started in the crystal's ferromagnetic order. The reference, LaFePO, is calculated with no moments allowed, so any shift includes what the moments themselves do.", "A positive shift is a higher binding energy than the reference's. The initial-state part is from the level's depth in the ground state, and the screening part is positive where the hole is screened less well than in the reference. Satellites, vibrations and surfaces are left out.", "The level's depth is from the crystal's own cell, and the screening part from two runs of the supercell with the same settings, with the hole and without. There the hole's atom is a species of its own, and the others may have softer PAW files.", "The reference was calculated at its structure as relaxed in r²SCAN.", "The remaining notes are on the crystal's structure and ground state.", "The measured crystal that matches it was made under high pressure, and may be only metastable at normal pressure.", "r²SCAN puts the magnetic metals Cr, Fe and Co too low in energy beside many of their compounds, so one that has been made can seem unstable, most of all where that element is among its competing phases."], "caution": "The crystal's structure or ground state is in some doubt; see the notes after the results.", "values": {"binding_energy_from_the_fermi_level_eV": 708.04, "binding_energy_shift_eV": 1.24, "initial_state_part_eV": 1.21, "screening_part_eV": 0.03, "counted_from": "the Fermi level", "reference_counted_from": "the Fermi level"}, "structure": {"cell": {"a": 4.515, "b": 5.251, "c": 2.997}, "sites": [["Fe", "2a", 0, 0, 0], ["B", "4g", 0.1618, 0.3731, 0], ["B", "4g", 0.2478, 0.6874, 0]], "relaxed_in": "r²SCAN", "starting_structure": "a measured one from the Crystallography Open Database"}, "ground_state": {"method": "r²SCAN", "program": "our DFT code", "energy_above_hull_meV_per_atom": 14, "magnetic_order": "ferromagnetic", "kind_of_order_is_decided_in_this_method": false}, "notes_on_the_results": {"notes": ["The remaining notes are on the crystal's structure and ground state.", "The magnetic order is undecided, since the lowest states are too close to rank with confidence. DFT often gives a metal weak moments that the real one lacks, so this one's may not be real."]}, "run_times": {"this_property": ["VASP, r²SCAN ground state with its core levels, 2 runs: 3.3 min (10 atoms, 1,232 k-points, spin-polarised) and 13 min (8 atoms, 648 k-points) on 16 vCPUs (AMD EPYC).", "VASP, r²SCAN ΔSCF core-level binding energy from a ground state and a core-hole run, 2 runs: 25 min (80 atoms, 45 k-points, spin-polarised) and 51 min (64 atoms, 3×3×3 k-mesh) on 16 vCPUs.", "Together these used 25 vCPU-hours.", "Its runs, timed or not, include those on its reference."]}}